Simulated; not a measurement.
{"formula": "C13H12N4O3S", "space_group": "P2_1/m", "property": "orbital make-up of the electronic states", "method": {"name": "r²SCAN+rVV10, with Löwdin's projections of the states", "program": "our DFT code", "known_error": "In our tests on 61 crystals, our DFT code and VASP agreed within 0.05 eV on a centre and 1 point on a share nine times in ten, but another choice of orbitals often changes a share by 10 to 60% of itself, and typically moves a centre by 0.1 eV, or by 0.3 for an early metal's d and 0.7 for a metal's p."}, "notes": ["Our DFT code projects the states on free atoms' orbitals, made orthogonal by Löwdin's method, and our own script averages over energy, so counts and shares are approximate.", "A shell's centre is the mean energy of the middle 80% of its filled states, over all its element's atoms, and its marks are the means around their 10% and 90% points. Its count includes its share of the bonds, so a formally empty shell has one too.", "Energies are from the valence-band top, and states are counted down to −12 eV. A shell may have gaps between its marks, so its centre is a mean and needn't be a level. Weight in a distant band can pull a mark far out, and the centre too.", "The shares of the highest filled and the lowest empty state are means over any states that are degenerate with them. Those within 0.3 eV can differ, since a flatter band nearby can outweigh that state.", "The rest of the states lies in shells that aren't named, such as most elements' outer s, or in no orbital, as between the atoms."], "caution": "Some of these results are doubtful; see the notes after them.", "structure": {"cell": {"a": 8.134, "b": 6.435, "c": 12.414, "beta": 98.02}, "sites": [["C", "2e", 0.0187, 0.25, 0.0122], ["C", "2e", 0.0243, 0.25, 0.3714], ["C", "2e", 0.0566, 0.25, 0.1849], ["C", "2e", 0.0604, 0.25, 0.9037], ["C", "2e", 0.0607, 0.25, 0.7171], ["C", "2e", 0.2298, 0.25, 0.7536], ["C", "2e", 0.3044, 0.25, 0.3233], ["C", "2e", 0.3635, 0.25, 0.6878], ["C", "2e", 0.7042, 0.25, 0.9721], ["C", "2e", 0.7537, 0.25, 0.4277], ["C", "2e", 0.7714, 0.25, 0.2306], ["C", "2e", 0.8864, 0.25, 0.1542], ["C", "2e", 0.9638, 0.25, 0.8021], ["H", "2e", 0.0128, 0.25, 0.6311], ["H", "2e", 0.3205, 0.25, 0.5992], ["H", "2e", 0.3635, 0.25, 0.2502], ["H", "2e", 0.6083, 0.25, 0.0248], ["H", "2e", 0.6245, 0.25, 0.3912], ["H", "2e", 0.8294, 0.25, 0.7893], ["H", "4f", 0.2181, 0.6117, 0.5222], ["H", "4f", 0.3072, 0.6112, 0.0789], ["H", "4f", 0.3416, 0.1114, 0.3712], ["O", "2e", 0.0832, 0.25, 0.468], ["O", "2e", 0.5112, 0.25, 0.7242], ["O", "2e", 0.6196, 0.25, 0.2109], ["N", "2e", 0.1253, 0.25, 0.2915], ["N", "2e", 0.1389, 0.25, 0.0987], ["N", "2e", 0.854, 0.25, 0.339], ["N", "2e", 0.8638, 0.25, 0.042], ["S", "2e", 0.2701, 0.25, 0.8933]], "relaxed_in": "r²SCAN+rVV10", "starting_structure": "a measured one from the Crystallography Open Database"}, "values": {"filled_shells": {"C 2p": {"electrons_per_atom": 2.5, "centre_eV": -5.9, "lower_mark_eV": -9.7, "upper_mark_eV": -2.1}, "H 1s": {"electrons_per_atom": 0.7, "centre_eV": -6.01, "lower_mark_eV": -9.7, "upper_mark_eV": -3.3}, "O 2p": {"electrons_per_atom": 4.6, "centre_eV": -3.73, "lower_mark_eV": -6.9, "upper_mark_eV": -1.2}, "N 2p": {"electrons_per_atom": 3.2, "centre_eV": -5.43, "lower_mark_eV": -10.3, "upper_mark_eV": -1.5}, "S 3p": {"electrons_per_atom": 3.7, "centre_eV": -3.87, "lower_mark_eV": -7.7, "upper_mark_eV": -1.6}}, "shares_within_0.3_eV_of_the_valence_band_top_percent": {"C 2p": 58, "O 2p": 19, "N 2p": 17, "S 3p": 2, "H 1s": 2, "the rest": 1}, "shares_within_0.3_eV_of_the_conduction_band_bottom_percent": {"C 2p": 56, "O 2p": 16, "S 3p": 12, "N 2p": 11, "H 1s": 1, "the rest": 3}, "shares_of_the_highest_filled_state_percent": {"C 2p": 59, "O 2p": 19, "N 2p": 17, "S 3p": 3, "H 1s": 2, "the rest": 1}, "shares_of_the_lowest_empty_state_percent": {"C 2p": 58, "O 2p": 16, "S 3p": 12, "N 2p": 9, "H 1s": 1, "the rest": 3}}, "ground_state": {"method": "r²SCAN+rVV10", "program": "our DFT code", "energy_above_hull_meV_per_atom": 214, "magnetic_order": "none"}, "notes_on_the_results": {"notes": ["What a shell has below the lowest energy that is counted, as in the 2s bands of N, O and F, is left out, so its count can be short. That limit may run through a band here, so the marks and centres of N 2p may depend on it.", "The remaining notes are on the crystal's structure and ground state.", "Its volume ends 6% smaller than in the measured structure from which it began. The calculation leaves out thermal and zero-point expansion.", "In our tests on crystals of molecules, so narrow a gap in r²SCAN+rVV10 was typically 25 to 40% narrower than HSE06's, which may itself be too narrow."]}, "run_times": {"this_property": ["Our DFT code, r²SCAN+rVV10 single point with density of states (66 atoms, 36 k-points, 315-point k-mesh for the density of states): 63 s on 16 vCPUs (AMD EPYC)."]}}